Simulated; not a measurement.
{"step": "AlH(CH3)2* + RhF6* → AlH(CH3)2F* + RhF5*", "face": "RhAl(110)", "about": "Part of a network of reactions for the thermal atomic layer deposition of RhAl on itself. The slab was cut from the crystal at rev-vdW-DF2's lattice (a = 2.990 Å), and is 6.4 Å thick, with its lowest 50% of atoms held and Al and Rh outermost. In rev-vdW-DF2 it had the lowest surface energy of 8 endings of 5 low-index faces that aren't polar, each in its smallest cell, at chemical potentials midway between those of the film's equilibria with its two neighbouring solids. In rev-vdW-DF2's tests of this slab with Cl, CO and an adatom, a finer k-mesh than the energies' moved an energy of adsorption by up to 0.04 eV (2.3%), a wider cell (where the site was the same) by 0.009 eV (0.5%), and more held layers by 0.06 eV (3.7%), where the percentages are of those energies' mean size.", "method": "Plane-wave PAW DFT in our DFT code. rev-vdW-DF2 made the structures and vibrations, from starts that learned potentials proposed, and r²SCAN+rVV10, optB88-vdW and RPBE are single points on those structures. optB88-vdW is close kin to rev-vdW-DF2, so their agreement shows little, and RPBE has no dispersion, so it binds large fragments too weakly. A star marks what is adsorbed. Each fragment is alone in its cell on a clean face, where a film that grows is crowded and rough. Energies are electronic, with no zero-point energy unless they say so. The slab is Al56Rh56, with its lowest 56 atoms held, in a cell of 1.77 nm² by 25 Å, with a dipole correction. Its k-mesh is 2×2 shifted for structures and 2×2 shifted for energies, which are extrapolated from a Gaussian smearing of 0.2 eV. Each energy had a search for lower electronic states. rev-vdW-DF2's also tested for a magnet, and the other methods have spin only where it found one. Wavenumbers are with the slab held still, so by the reduced mass the stretch of a bond to one of its atoms is too low, by up to about half where that atom is much the lighter. Reactants and products are each at their lowest found, and apart, from runs that aren't among those timed here. For a metal complex that any cycle doses, a whole silane, H2, O2, O3 and N2O, that is only among the forms in which it lands from the gas. Atoms count as bonded within 1.22 times the sum of their covalent radii plus 0.1 Å, and hollows of different stacking aren't told apart.", "search": "The learned potential PET-MAD began 36 scans and 80 guesses with the bonds half made, and refined the lowest. Another learned potential climbed from 32 copies of the lowest tops. DFT tried 1 of the lowest paths, and a lower one may exist. Moves between sites and conformers are taken to be faster than the step. One calculator jumped between all these structures, which is the likely cause of any warning on its trajectory's energy.", "known_errors": ["Against 15 barriers of small molecules on Ru, Rh, Ir and NiAl, derived from measurements (three are those of functionals that match molecular beams, one of them RPBE), the mean absolute error was 0.41 eV (46% of the mean size) in rev-vdW-DF2, 0.50 (55%) in r²SCAN+rVV10, 0.35 (39%) in optB88-vdW and 0.16 (18%) in RPBE. On average rev-vdW-DF2 put the 7 from the gas 0.56 eV (77%) too low, the 5 splittings on the surface 0.29 eV (31%) too low and the 3 recombinations 0.28 eV (22%) too high. In rev-vdW-DF2, 29 differences between them of over 0.2 eV (0.87 on average) were 58% off, and 86% had the right sign. So rev-vdW-DF2 missed our pass mark (0.2 eV and 25%, with differences under 50% off and 85% right in sign). RPBE met it. Trends between faces are barely tested. No measured case had a halogen, a precursor or a large ligand, or was on Mo or a silicide.", "In all 26 whole reactions that were checked against tabulated enthalpies (of metal halides, carbonyls and RuO₄), all four methods put the way from the gaseous precursor to the film too far uphill, by a mean 1.6 to 1.9 eV a molecule (47% to 57% of the mean size). Their spread doesn't show this error, and how it's shared among the steps is unknown.", "A random 162 steps were searched again on PET-MAD alone, about three times as hard and from another seed. In rev-vdW-DF2 its top was over 0.1 eV lower (about 14% of a typical barrier) in 24, and that much higher in 11. Only 10 of the lower ones were converged saddles that lead to the products, and those were at most 0.5 eV lower.", "As a test of the program alone, VASP made r²SCAN+rVV10 single points on the same structures for 1099 steps of smaller fragments without spin. Its barriers differed from our DFT code's by a mean 0.004 eV (0.6% of their mean size), and by at most 0.03."], "outcome": "On the lowest proposed path DFT couldn't converge this step's saddle, so the barrier is only an estimate, which may be too high or too low. The top is no stationary point: DFT relaxed it with its reacting coordinates held where PET-MAD's path was highest, and with springs on any other bond within the adsorbate that was about to part. Its distances from the slab were held too, as a first relaxation slid away from that point or was otherwise unsound. ", "reaction_energy_eV": {"rev-vdW-DF2": -4.14, "r²SCAN+rVV10": -4.49, "optB88-vdW": -4.2, "RPBE": -3.85, "range": "0.64 eV, 15% of their mean size (0.35 eV without RPBE)", "signs": "agree"}, "in_rev-vdW-DF2": {"apart": {"AlH(CH3)2*": "Al to 2 Al and 2 Rh; H to 1 Rh", "RhF6*": "Rh to 1 Al; F to 1 Al (×3)", "AlH(CH3)2F*": "Al to 2 Al and 2 Rh; C to 1 Rh; F to 1 Al; H to 1 Rh", "RhF5*": "Rh to 1 Rh; F to 1 Al (×4)"}, "at_the_top": {"bonds_to_the_slab_Å": {"Al1–Rh(s)": [2.58, 2.79], "Al1–Al(s)": [2.73], "H10–Rh(s)": [1.65], "Rh11–Al(s)": [3.06], "F13–Al(s)": [1.92], "F13–Rh(s)": [2.19], "F15–Al(s)": [1.81], "F15–Rh(s)": [2.36], "F16–Al(s)": [1.8]}, "own_bonds_Å": {"Al1–C2": 1.95, "Al1–C6": 2.03, "Al1–H10": 1.89, "Rh11–F12": 1.88, "Rh11–F13": 2.06, "Rh11–F14": 1.89, "Rh11–F15": 2.18, "Rh11–F16": 2.27, "Rh11–F17": 1.92}, "bader_charge_e": -2.05, "bader_charges_e": {"Al1": 2.15, "C2": -0.72, "C6": -0.82, "Rh11": 1.59, "F12": -0.52, "F13": -0.78, "F14": -0.54, "F15": -0.82, "F16": -0.82, "F17": -0.57}, "work_function_eV": {"clean": 5.02, "with_it": 6.11}, "d_band_centre_of_the_bonded_atoms_when_clean_eV": -1.62, "largest_move_of_a_slab_atom_Å": 0.21, "wavenumbers_cm-1": "73i 33 41 44 72 81 87 102 107 112 133 138 151 159 163 171 189 202 219 235 243 270 280 336 349 386 407 462 499 524 542 599 607 609 629 653 686 913 1160 1178 1346 1361 1389 1391 1732 2837 2920 2923 2993 2996 3007", "structure_Å": "Al1 0.00 0.00 2.08; C2 0.37 -1.33 3.46; H3 0.89 -0.83 4.30; H4 1.01 -2.15 3.11; H5 -0.56 -1.78 3.85; C6 -1.47 1.30 2.57; H7 -2.32 0.67 2.88; H8 -0.98 1.76 3.45; H9 -1.91 2.17 2.02; H10 1.74 0.47 1.52; Rh11 1.94 3.79 3.03; F12 3.48 3.80 4.10; F13 2.76 2.67 1.51; F14 0.93 4.98 4.10; F15 0.40 3.53 1.51; F16 3.03 5.22 1.65; F17 1.19 2.16 3.69; Al(s) -1.14 1.31 -0.02; Rh(s) 1.36 0.40 -0.08; Rh(s) -1.08 -1.28 -0.16; Al(s) 1.43 2.92 0.15; Rh(s) 3.93 2.03 -0.22; Rh(s) -1.16 4.02 -0.20; Al(s) 3.84 4.86 0.08"}}, "notes": ["RhF6* is taken as it lands from the gas, with no full bond from its Rh to the slab. A form with one may be much lower, and may be the one in which it lands on another face.", "Whatever has over nine atoms other than H is in a wider cell than the rest. Each energy is taken against its own cell's clean slab.", "In r²SCAN+rVV10 the top lies below the reactants or the products, so the barrier is only the rise to the higher of those."], "notes_on_the_results": {"doubts": ["AlH(CH3)2* is 0.44 eV higher in rev-vdW-DF2 in the lowest pose found with no bond past the usual limit.", "AlH(CH3)2F* is 0.33 eV higher in rev-vdW-DF2 in the lowest pose found with no bond past the usual limit."]}, "run_times": ["a search for a fragment's poses with the learned potential PET-MAD (122 atoms): 1,393 s on 16 vCPUs (Intel Xeon).", "a search for a step's saddles with the learned potential PET-MAD (129 atoms): 5,062 s on 16 vCPUs (Intel Xeon).", "rev-vdW-DF2 search for a saddle and its ends in our DFT code, with the learned potential PET-MAD choosing the steps (129 atoms): 2,125 s on 16 vCPUs (AMD EPYC).", "rev-vdW-DF2 relaxation of a slab in our DFT code (112 atoms): 67 s on 16 vCPUs (AMD EPYC).", "rev-vdW-DF2 single point on a slab in our DFT code, with a search for lower electronic states, 3 runs (112 to 129 atoms): 44 to 496 s each on 16 vCPUs (AMD EPYC, Intel Xeon).", "r²SCAN+rVV10 single point on a slab in our DFT code, with a search for lower electronic states, 2 runs (112 to 129 atoms): 207 to 254 s each on 16 vCPUs (AMD EPYC).", "optB88-vdW single point on a slab in our DFT code, with a search for lower electronic states, 2 runs (112 to 129 atoms): 58 to 67 s each on 16 vCPUs (AMD EPYC).", "RPBE single point on a slab in our DFT code, with a search for lower electronic states, 2 runs (112 to 129 atoms): 45 to 64 s each on 16 vCPUs (AMD EPYC, Intel Xeon).", "searches for saddles and their ends with a learned potential, and not DFT (129 atoms): 51 s on one shared H100.", "rev-vdW-DF2 relaxation of a held top in our DFT code, with the learned potential PET-MAD choosing the steps (129 atoms): 355 s on 16 vCPUs (Intel Xeon).", "rev-vdW-DF2 force constants of an adsorbate by finite differences in our DFT code, 3 runs (129 atoms): 913 to 4,081 s each on 16 vCPUs (AMD EPYC, Intel Xeon)."]}